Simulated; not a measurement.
{"formula": "C10H9N3OS", "space_group": "P-1", "property": "effective masses", "method": {"name": "r²SCAN+rVV10 without spin–orbit coupling or phonons, as the bare bands' conductivity masses, averaged over each edge's carriers at 300 K", "program": "The DFT code and BoltzTraP2 26.3.1"}, "notes": ["A carrier's mass is the harmonic mean over directions.", "The distance to the next band is the least at one k-point, among the states within 0.1 eV of the edge.", "Values are capped at 50 mₑ. A heavier mass is only rough, and the interpolation's noise can make it far too light.", "Coordinates of k are in the reciprocal axes of the conventional cell.", "The remaining notes are on the crystal's structure and ground state.", "In a crystal of molecules, the gap in r²SCAN+rVV10 was typically 35 to 45% narrower than by G₀W₀ in our tests."], "values": {"electron_mass_mₑ": 13, "electron_masses_by_direction_mₑ": {"at 14° from the normal to the ab plane": 7.2, "at 20° from b": 17, "at 10° from a": 39}, "electron_density_of_states_mass_mₑ": 12, "effective_density_of_conduction_states_at_300_K_per_cm3": 1.1e+21, "conduction_bottom_at": "near k = (0.25, 0.44, −0.05)", "distance_to_the_next_conduction_band_eV": 0.01, "hole_mass_mₑ": 8.8, "hole_masses_by_direction_mₑ": {"at 6° from a": 3.4, "at 8° from [111]": 22, "at 24° from [01−1]": "over 50"}, "hole_density_of_states_mass_mₑ": 9.6, "effective_density_of_valence_states_at_300_K_per_cm3": 7.5e+20, "valence_top_at": "zone-boundary point k = (0, 0.5, 0)", "distance_to_the_next_valence_band_eV": 0.06}, "structure": {"cell": {"a": 5.986, "b": 7.452, "c": 11.151, "alpha": 93.74, "beta": 101.26, "gamma": 94.67}, "sites": [["C", "2i", 0.0098, 0.12, 0.1764], ["C", "2i", 0.0282, 0.6649, 0.1862], ["C", "2i", 0.0301, 0.2234, 0.3884], ["C", "2i", 0.0827, 0.8804, 0.7189], ["C", "2i", 0.0709, 0.7762, 0.5033], ["C", "2i", 0.2143, 0.2238, 0.177], ["C", "2i", 0.233, 0.3299, 0.3877], ["C", "2i", 0.2943, 0.8266, 0.4972], ["C", "2i", 0.3182, 0.7943, 0.3745], ["C", "2i", 0.3248, 0.3295, 0.2827], ["H", "2i", 0.0785, 0.9614, 0.9059], ["H", "2i", 0.1662, 0.6225, 0.0361], ["H", "2i", 0.219, 0.2701, 0.6416], ["H", "2i", 0.2413, 0.9623, 0.7195], ["H", "2i", 0.2857, 0.2258, 0.0948], ["H", "2i", 0.3172, 0.4144, 0.4697], ["H", "2i", 0.3536, 0.7298, 0.1678], ["H", "2i", 0.4312, 0.8749, 0.5726], ["H", "2i", 0.4827, 0.412, 0.2823], ["O", "2i", 0.4885, 0.8084, 0.3257], ["N", "2i", 0.0496, 0.2884, 0.61], ["N", "2i", 0.0956, 0.7294, 0.3087], ["N", "2i", 0.1912, 0.6873, 0.1217], ["S", "2i", 0.239, 0.4274, 0.8706]], "relaxed_in": "r²SCAN+rVV10", "starting_structure": "a measured one from the Crystallography Open Database"}, "ground_state": {"method": "r²SCAN+rVV10", "program": "dft", "energy_above_hull_meV_per_atom": 216, "magnetic_order": "none"}, "notes_on_the_results": {"notes": ["The conduction band comes within 0.02 eV of its bottom at the zone-boundary point k = (0, 0.5, 0) too.", "Holes, whose edge lies at the zone-boundary point k = (0, 0.5, 0): 3.41 mₑ at 6° from a, 22.1 at 8° from [111] and 340 at 24° from [01−1], with a harmonic mean of 8.79. Their density-of-states mass, with all bands and valleys, is 9.64 mₑ. At the edge's own wavevector, the next band lies 0.17 eV lower. Among the states within 0.1 eV of the edge, that vertical distance falls to about 0.06 eV.", "The remaining notes are on the crystal's structure and ground state.", "Its volume ends 6% smaller than in the measured structure from which it began. The calculation leaves out thermal and zero-point expansion."], "on_the_method": {"known_error": "We have no test on crystals of molecules or on bands as narrow as its electrons' and holes', whose masses depend strongly on the functional, and whose real carriers often hop as small polarons."}}, "run_times": {"this_property": ["r²SCAN+rVV10 single point with band energies, 6 runs (48 atoms, 24 k-points): from 8 s (bands at 7 k-points) to 42 s (bands at 320 k-points) on 16 vCPUs (Intel Xeon), summing to 2.5 min.", "BoltzTraP2, band interpolation and Boltzmann transport (48 atoms, 8 bands, 322 irreducible k-points): 5 s on 4 vCPUs (AMD EPYC).", "Together these used 40 vCPU-minutes."]}}